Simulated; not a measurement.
{"material": "amorphous Hf₀.₉Sc₀.₁O₁.₉₅ on monolayer MoS₂", "family": "amorphous insulators on monolayer channels", "design": {"channel": "MoS2", "host": "Hf", "guest": "Sc", "share": 0.1, "nitrogen": 0}, "what": "one periodic stack of amorphous Hf₀.₉Sc₀.₁O₁.₉₅ and monolayer MoS₂, with two interfaces", "formula": "Hf34Mo12Sc4H8O78S24", "method": "A stack is periodic, with one perfect trigonal prismatic sheet of 12 formula units between the two faces of a film of the insulator. The film was melted and quenched alone by the learned potential PET-MAD, with every mass set to 25 u, and four hydrogens on each face, which extra anions balance (two H₂O in an oxide). Restraints kept it within 21 Å, the anions apart, and each hydrogen on an anion near its face. That potential, with D3's dispersion, laid the sheet on the film and set the stack's height. Then r²SCAN+rVV10 relaxed its atoms for up to about eight steps at Γ, and r²SCAN at one other k-point lined up the sheet and the film's middle by the potentials at their atoms. The insulator's edges are medians over 6 cells of the glass alone, which PET-MAD quenched and r²SCAN relaxed. They are from PBE0 with 1/ε∞ of exact exchange, in one snapshot of PET-MAD's zero-point and 300 K vibrations. The sheet is cut from the 2H crystal, as r²SCAN+rVV10 relaxes that. Its edges are the free sheet's in HSE06, each moved as spin–orbit coupling moves r²SCAN's. The code is our DFT code, but for the crystal, the spin–orbit shifts and the glass's ε∞, which are VASP's.", "check_against_measurements": {"summary": "This method failed its check, against 20 barriers for holes by photoemission on MoS₂ and WS₂ of one or more layers. A change of insulator was 1.31 eV off (root mean square), where 0.5 was allowed and predicting no change gives 1.28. The values were 1.0 eV off, and the worst, one each of TiO₂ and ZnO, 2.5 eV. Three changes of channel on silica were 0.95 eV off, against 0.57. Six conduction edges by internal photoemission were from 0.4 eV too low to 1.4 eV too high. These figures are from before hydrogen was tethered to the anions in the melt. The channel's gap, which the barrier for electrons subtracts, is unchecked, as are the density, the permittivity and the bonds.", "properties": {}}, "caveats": ["The barriers rest on the dipoles of the film's faces, which the potential and the assumed amount of hydrogen set, and the standard errors leave that out. The potential feels no long-range field, and nothing keeps a film unpolarised. So a stack's barriers are for the film's middle, between faces whose own can differ by 2 eV. An insulator that is grown on a sheet may meet it quite differently, and its screening of the sheet's gap isn't included.", "A stack has a gap if r²SCAN gives it over 0.3 eV at its one k-point. The others are averaged in, and the mean is unsound if they are the majority.", "By our own rule, a cell is partly crystallised if its cations' strongest Bragg peak is over half a perfect crystal's. Glassy ones have 0.15 to 0.4 of it, and some lie between.", "The hybrid's gaps of these glasses can miss those of real films by about 2 eV either way. Silica's is 9.9 eV against a measured 8.9 (Afanas'ev and Stesmans, 2000).", "The quick quench leaves defects in some films, such as molecules of water, or silicon with under four anions."], "against_photoemission": "This very pair wasn't compared. In the check's HfO₂ on multilayer MoS₂, the barrier for holes is 0.19 eV above the median of 2 series of measurements (whose values span 0.2 eV). This design may miss by another amount.", "this_stack": {"electron_barrier_ev": 2.306, "hole_barrier_ev": 1.667, "r2scan_gap_at_one_k_point_ev": 2.12}, "mean_of_all_stacks": {"electron_barrier_ev": 2.398, "hole_barrier_ev": 1.575, "percent_with_a_gap": 100.0}, "partly_crystallised": false, "strongest_bragg_peak_of_the_cations": 0.385, "closest_pair_across_without_hydrogen": {"atoms": "S–O", "angstrom": 2.92}, "hydrogens_on_no_anion": 0, "oxygens_with_two_or_more_hydrogens": 2, "quench_ps": 13.8, "structure_from_learned_potential": {"lattice_angstrom": [[11.0, 0.0, 0.0], [-5.5, 9.526, 0.0], [0.0, 0.0, 23.224]], "sites_fractional": [["Mo", 0.173, 0.6742, 0.0713], ["S", 0.8401, 0.3414, 0.0048], ["S", 0.8399, 0.3401, 0.1377], ["Mo", 0.3391, 0.0072, 0.0705], ["S", 0.0056, 0.6741, 0.0045], ["S", 0.0065, 0.6759, 0.1384], ["Mo", 0.1762, 0.1742, 0.0691], ["S", 0.8384, 0.8388, 0.0038], ["S", 0.8416, 0.8438, 0.1382], ["Mo", 0.3398, 0.5076, 0.0715], ["S", 0.0071, 0.1748, 0.0026], ["S", 0.0093, 0.1734, 0.1336], ["Mo", 0.5057, 0.8405, 0.0712], ["S", 0.1748, 0.5089, 0.004], ["S", 0.1725, 0.5071, 0.1382], ["Mo", 0.5053, 0.3415, 0.0718], ["S", 0.1733, 0.0062, 0.003], ["S", 0.1737, 0.0086, 0.137], ["Mo", 0.6727, 0.6762, 0.0727], ["S", 0.3419, 0.3434, 0.0036], ["S", 0.338, 0.34, 0.1381], ["Mo", 0.8384, 0.0057, 0.0695], ["S", 0.5064, 0.6741, 0.0048], ["S", 0.5053, 0.6755, 0.1391], ["Mo", 0.6724, 0.1735, 0.0708], ["S", 0.3394, 0.8402, 0.0041], ["S", 0.3395, 0.8417, 0.1382], ["Mo", 0.8391, 0.5083, 0.0719], ["S", 0.5066, 0.1761, 0.0039], ["S", 0.5058, 0.1733, 0.1377], ["Mo", 0.0064, 0.8417, 0.0708], ["S", 0.6712, 0.5108, 0.0069], ["S", 0.6726, 0.5084, 0.1394], ["Mo", 0.0078, 0.3423, 0.0702], ["S", 0.671, 0.0066, 0.0034], ["S", 0.6734, 0.0077, 0.1374], ["Hf", 0.5629, 0.5953, 0.4773], ["O", 0.9525, 0.771, 0.7669], ["O", 0.5474, 0.669, 0.8181], ["Hf", 0.5673, 0.8054, 0.7517], ["Hf", 0.6194, 0.0302, 0.6137], ["O", 0.3635, 0.5955, 0.3017], ["O", 0.2221, 0.2064, 0.6155], ["O", 0.7288, 0.8903, 0.273], ["O", 0.7789, 0.9129, 0.7896], ["O", 0.9434, 0.3352, 0.5714], ["O", 0.9185, 0.0421, 0.4177], ["Hf", 0.947, 0.6192, 0.4856], ["O", 0.8797, 0.2833, 0.4493], ["O", 0.111, 0.9203, 0.647], ["O", 0.3266, 0.0967, 0.7304], ["Hf", 0.0701, 0.3001, 0.6233], ["O", 0.789, 0.4793, 0.6688], ["O", 0.6002, 0.0482, 0.4482], ["O", 0.6916, 0.6972, 0.7141], ["O", 0.0297, 0.2732, 0.3468], ["O", 0.553, 0.5742, 0.6254], ["Hf", 0.7713, 0.7272, 0.8046], ["O", 0.0568, 0.5198, 0.2979], ["O", 0.7279, 0.0834, 0.5397], ["Sc", 0.1186, 0.1707, 0.3887], ["Hf", 0.2712, 0.9571, 0.4723], ["O", 0.5304, 0.4775, 0.3935], ["O", 0.0435, 0.5461, 0.8806], ["O", 0.1021, 0.5527, 0.4928], ["O", 0.6976, 0.5224, 0.7849], ["O", 0.4138, 0.6281, 0.5214], ["Hf", 0.6119, 0.479, 0.6997], ["O", 0.6675, 0.9114, 0.379], ["Hf", 0.9183, 0.4923, 0.6044], ["O", 0.1946, 0.8724, 0.8213], ["Hf", 0.7497, 0.9861, 0.4667], ["O", 0.2276, 0.0202, 0.5492], ["Hf", 0.4985, 0.085, 0.7284], ["Hf", 0.5479, 0.0203, 0.3644], ["O", 0.1939, 0.7762, 0.7025], ["Hf", 0.0247, 0.6842, 0.8312], ["Hf", 0.695, 0.7813, 0.6321], ["Hf", 0.056, 0.4079, 0.8287], ["O", 0.4267, 0.9784, 0.6468], ["Hf", 0.9123, 0.3609, 0.3629], ["O", 0.4495, 0.8603, 0.3075], ["O", 0.685, 0.7995, 0.4928], ["O", 0.0254, 0.0175, 0.3232], ["O", 0.4191, 0.4046, 0.7503], ["O", 0.8369, 0.7235, 0.3487], ["Hf", 0.8489, 0.0393, 0.3271], ["O", 0.5026, 0.9337, 0.7715], ["O", 0.2219, 0.0606, 0.4087], ["Hf", 0.2235, 0.8329, 0.6141], ["O", 0.0198, 0.1493, 0.5319], ["O", 0.8036, 0.3285, 0.8199], ["O", 0.5472, 0.8187, 0.598], ["Hf", 0.2794, 0.2438, 0.7002], ["O", 0.2237, 0.6442, 0.6199], ["O", 0.469, 0.3079, 0.6513], ["O", 0.482, 0.3881, 0.8671], ["O", 0.7504, 0.1641, 0.3395], ["O", 0.7548, 0.4517, 0.9042], ["O", 0.6508, 0.328, 0.4211], ["O", 0.9253, 0.5384, 0.4047], ["Hf", 0.4353, 0.2468, 0.3978], ["O", 0.3345, 0.8473, 0.4103], ["Sc", 0.902, 0.0682, 0.733], ["O", 0.7007, 0.9364, 0.6843], ["O", 0.4897, 0.1239, 0.8293], ["O", 0.5693, 0.1847, 0.5712], ["O", 0.0027, 0.4272, 0.6713], ["O", 0.6126, 0.2972, 0.7444], ["O", 0.8725, 0.7005, 0.8724], ["Sc", 0.132, 0.9202, 0.7332], ["O", 0.7749, 0.4175, 0.3133], ["Hf", 0.3737, 0.5888, 0.6073], ["O", 0.4573, 0.651, 0.4166], ["O", 0.4811, 0.4076, 0.5217], ["O", 0.0633, 0.8155, 0.4506], ["Hf", 0.304, 0.6827, 0.4683], ["O", 0.2364, 0.4182, 0.6759], ["Hf", 0.2466, 0.704, 0.3279], ["O", 0.916, 0.174, 0.2499], ["Hf", 0.6196, 0.3406, 0.8333], ["O", 0.4138, 0.6825, 0.6974], ["O", 0.9527, 0.2597, 0.7605], ["O", 0.2076, 0.3501, 0.4416], ["Hf", 0.3251, 0.4748, 0.3708], ["O", 0.8604, 0.84, 0.5853], ["O", 0.4717, 0.1412, 0.3417], ["Hf", 0.7422, 0.5304, 0.3805], ["O", 0.0976, 0.0965, 0.7389], ["O", 0.3035, 0.8283, 0.526], ["Hf", 0.0434, 0.0148, 0.5867], ["O", 0.8019, 0.4409, 0.5316], ["Hf", 0.412, 0.2371, 0.5678], ["O", 0.6991, 0.1686, 0.6835], ["O", 0.0208, 0.686, 0.572], ["O", 0.1886, 0.357, 0.8631], ["O", 0.9571, 0.0971, 0.6461], ["O", 0.3069, 0.2908, 0.3471], ["Hf", 0.06, 0.3381, 0.4972], ["O", 0.761, 0.6109, 0.462], ["Hf", 0.1942, 0.5938, 0.7108], ["O", 0.14, 0.8026, 0.316], ["Sc", 0.5667, 0.7659, 0.3162], ["O", 0.2008, 0.5675, 0.3919], ["Hf", 0.0361, 0.8631, 0.3628], ["O", 0.0128, 0.543, 0.7674], ["Hf", 0.83, 0.3502, 0.7334], ["Hf", 0.6772, 0.2356, 0.4942], ["O", 0.4369, 0.1594, 0.4779], ["O", 0.2421, 0.5413, 0.7884], ["Hf", 0.3804, 0.467, 0.8265], ["O", 0.2118, 0.4175, 0.5634], ["H", 0.9244, 0.1382, 0.2127], ["H", 0.0056, 0.2569, 0.2581], ["H", 0.0004, 0.5422, 0.2731], ["H", 0.6986, 0.3351, 0.2958], ["H", 0.8406, 0.4459, 0.9032], ["H", 0.2879, 0.9362, 0.8354], ["H", 0.5257, 0.066, 0.844], ["H", 0.7928, 0.5583, 0.8993]]}, "structure_after_r2scan": {"lattice_angstrom": [[11.0, 0.0, 0.0], [-5.5, 9.526, 0.0], [0.0, 0.0, 23.224]], "sites_fractional": [["Mo", 0.224, 0.7442, 0.075], ["S", 0.8906, 0.4108, 0.009], ["S", 0.8911, 0.4111, 0.1425], ["Mo", 0.3899, 0.0769, 0.0755], ["S", 0.0568, 0.7441, 0.0079], ["S", 0.0575, 0.7443, 0.1425], ["Mo", 0.2255, 0.2443, 0.0741], ["S", 0.8898, 0.9102, 0.0081], ["S", 0.8915, 0.9118, 0.1429], ["Mo", 0.3904, 0.5773, 0.0752], ["S", 0.0572, 0.2443, 0.0073], ["S", 0.0611, 0.2466, 0.1398], ["Mo", 0.5567, 0.9106, 0.0755], ["S", 0.225, 0.5784, 0.0073], ["S", 0.2241, 0.5781, 0.1424], ["Mo", 0.5573, 0.4114, 0.0755], ["S", 0.2242, 0.0766, 0.0074], ["S", 0.2234, 0.0779, 0.1424], ["Mo", 0.7239, 0.745, 0.0763], ["S", 0.392, 0.4119, 0.0075], ["S", 0.3902, 0.4105, 0.1424], ["Mo", 0.8904, 0.0773, 0.075], ["S", 0.5579, 0.7445, 0.0083], ["S", 0.5557, 0.7436, 0.1429], ["Mo", 0.7236, 0.2437, 0.0756], ["S", 0.3907, 0.911, 0.0079], ["S", 0.3897, 0.9102, 0.1427], ["Mo", 0.8902, 0.5779, 0.0754], ["S", 0.5562, 0.2435, 0.0087], ["S", 0.5569, 0.2439, 0.1428], ["Mo", 0.0572, 0.9111, 0.0752], ["S", 0.7233, 0.5798, 0.0091], ["S", 0.7238, 0.5776, 0.1434], ["Mo", 0.0584, 0.4126, 0.0746], ["S", 0.7234, 0.0773, 0.008], ["S", 0.7234, 0.0766, 0.1427], ["Hf", 0.5384, 0.5715, 0.4723], ["O", 0.9348, 0.746, 0.7652], ["O", 0.5312, 0.6474, 0.8158], ["Hf", 0.5523, 0.7843, 0.7499], ["Hf", 0.6039, 0.0075, 0.6122], ["O", 0.338, 0.5797, 0.3002], ["O", 0.2016, 0.1845, 0.6134], ["O", 0.7046, 0.8487, 0.2735], ["O", 0.7636, 0.8906, 0.7869], ["O", 0.9245, 0.3082, 0.5719], ["O", 0.9032, 0.0223, 0.4119], ["Hf", 0.9273, 0.602, 0.4859], ["O", 0.8704, 0.2658, 0.446], ["O", 0.0928, 0.8987, 0.6449], ["O", 0.3089, 0.0729, 0.7273], ["Hf", 0.0534, 0.281, 0.6256], ["O", 0.7724, 0.4574, 0.6664], ["O", 0.5913, 0.0359, 0.442], ["O", 0.6734, 0.674, 0.7121], ["O", 0.0595, 0.2906, 0.3439], ["O", 0.5341, 0.55, 0.6231], ["Hf", 0.7551, 0.7044, 0.8037], ["O", 0.0452, 0.5148, 0.2946], ["O", 0.707, 0.0611, 0.5365], ["Sc", 0.1062, 0.1489, 0.3911], ["Hf", 0.2578, 0.9347, 0.4711], ["O", 0.5188, 0.4612, 0.39], ["O", 0.024, 0.5227, 0.8791], ["O", 0.0813, 0.5289, 0.4946], ["O", 0.6821, 0.4999, 0.7827], ["O", 0.3927, 0.6017, 0.5192], ["Hf", 0.5954, 0.4564, 0.6974], ["O", 0.6539, 0.893, 0.3774], ["Hf", 0.9047, 0.4717, 0.6029], ["O", 0.1784, 0.8521, 0.82], ["Hf", 0.7369, 0.9683, 0.4635], ["O", 0.2131, 0.0005, 0.5479], ["Hf", 0.4823, 0.064, 0.7257], ["Hf", 0.5598, 0.023, 0.3576], ["O", 0.1791, 0.7576, 0.7008], ["Hf", 0.0086, 0.6638, 0.8305], ["Hf", 0.6768, 0.7566, 0.6301], ["Hf", 0.0413, 0.3879, 0.8265], ["O", 0.4118, 0.9566, 0.6444], ["Hf", 0.9219, 0.3615, 0.3619], ["O", 0.4387, 0.8488, 0.3103], ["O", 0.6615, 0.7781, 0.4865], ["O", 0.0182, 0.9996, 0.3223], ["O", 0.4031, 0.3797, 0.7488], ["O", 0.8245, 0.7092, 0.3503], ["Hf", 0.8334, 0.0009, 0.3221], ["O", 0.4887, 0.9139, 0.769], ["O", 0.2099, 0.0419, 0.4087], ["Hf", 0.2066, 0.8121, 0.6125], ["O", 0.9944, 0.1156, 0.5245], ["O", 0.7864, 0.3083, 0.8178], ["O", 0.5307, 0.795, 0.5956], ["Hf", 0.2637, 0.2208, 0.6978], ["O", 0.2047, 0.6217, 0.6184], ["O", 0.4513, 0.2848, 0.6489], ["O", 0.4693, 0.3715, 0.8658], ["O", 0.7626, 0.152, 0.3343], ["O", 0.7347, 0.42, 0.9055], ["O", 0.6372, 0.3132, 0.4216], ["O", 0.9128, 0.5247, 0.4049], ["Hf", 0.424, 0.2306, 0.3977], ["O", 0.3031, 0.8154, 0.4109], ["Sc", 0.884, 0.0462, 0.7308], ["O", 0.6835, 0.9131, 0.6815], ["O", 0.4715, 0.1028, 0.8266], ["O", 0.5544, 0.1666, 0.5703], ["O", 0.9878, 0.4095, 0.6708], ["O", 0.5951, 0.2754, 0.742], ["O", 0.8551, 0.6771, 0.8711], ["Sc", 0.1128, 0.8979, 0.7313], ["O", 0.7686, 0.4006, 0.3148], ["Hf", 0.3562, 0.5671, 0.6059], ["O", 0.4259, 0.6234, 0.4115], ["O", 0.46, 0.3818, 0.5171], ["O", 0.0462, 0.7997, 0.452], ["Hf", 0.2791, 0.6548, 0.4679], ["O", 0.2225, 0.3997, 0.6758], ["Hf", 0.2336, 0.695, 0.33], ["O", 0.9353, 0.1568, 0.2538], ["Hf", 0.6023, 0.3192, 0.8314], ["O", 0.3984, 0.6635, 0.6952], ["O", 0.9371, 0.2397, 0.7579], ["O", 0.1926, 0.331, 0.4432], ["Hf", 0.2824, 0.4421, 0.365], ["O", 0.8418, 0.8179, 0.5829], ["O", 0.4682, 0.133, 0.3403], ["Hf", 0.7277, 0.5131, 0.3799], ["O", 0.0802, 0.0757, 0.736], ["O", 0.2883, 0.8062, 0.5256], ["Hf", 0.0253, 0.9932, 0.5839], ["O", 0.7882, 0.4196, 0.5305], ["Hf", 0.3939, 0.2144, 0.5656], ["O", 0.6847, 0.1465, 0.682], ["O", 0.0034, 0.6664, 0.5714], ["O", 0.1722, 0.3339, 0.8597], ["O", 0.9383, 0.0754, 0.6429], ["O", 0.292, 0.2687, 0.3475], ["Hf", 0.041, 0.3133, 0.498], ["O", 0.7419, 0.5906, 0.4618], ["Hf", 0.1798, 0.576, 0.7099], ["O", 0.1263, 0.7901, 0.3142], ["Sc", 0.539, 0.7371, 0.3206], ["O", 0.165, 0.5412, 0.3906], ["Hf", 0.0241, 0.8452, 0.3638], ["O", 0.9974, 0.5229, 0.7663], ["Hf", 0.8138, 0.3306, 0.7318], ["Hf", 0.6605, 0.2154, 0.4933], ["O", 0.4248, 0.1353, 0.4767], ["O", 0.2283, 0.5235, 0.7873], ["Hf", 0.3651, 0.4453, 0.8244], ["O", 0.1909, 0.3922, 0.5639], ["H", 0.9862, 0.1433, 0.2226], ["H", 0.0084, 0.2327, 0.279], ["H", 0.9868, 0.5368, 0.2707], ["H", 0.6925, 0.3172, 0.2978], ["H", 0.8221, 0.4185, 0.8988], ["H", 0.2704, 0.9222, 0.8334], ["H", 0.5059, 0.0426, 0.8403], ["H", 0.7686, 0.5233, 0.9049]]}, "definitions": "The barrier for holes is the channel's valence edge less the insulator's, and that for electrons is the insulator's conduction edge less the channel's. By our own rule, the glass's valence edge passes over one filled level for every 20 anions, which in oxides usually puts it 0.2 to 0.7 eV under the highest, and with nitrogen can put it further. Its conduction edge passes over up to as many empty levels that are spread over fewer than ten atoms.", "run_times": ["r²SCAN and HSE06 on the channel in our DFT code, 2 runs (3 to 12 atoms): 8 to 30 s each on 16 vCPUs (AMD EPYC, Intel Xeon).", "melt, quench and vibrations of the glass with PET-MAD, 6 runs (106 atoms): 2,211 to 2,326 s each on 4 vCPUs (AMD EPYC).", "r²SCAN relaxation of the glass in our DFT code, 6 runs (106 atoms): 157 to 809 s each on 16 vCPUs (AMD EPYC, Intel Xeon).", "levels of the glass in our DFT code, once with HSE06 and twice with dielectric-dependent PBE0, 6 runs (106 atoms): 526 to 819 s each on 16 vCPUs (AMD EPYC, Intel Xeon).", "melt and quench of the film with PET-MAD, 16 runs (124 atoms): 1,875 to 2,293 s each on 4 vCPUs (AMD EPYC).", "relaxation of the sheet on the film with PET-MAD and D3, 16 runs (160 atoms): 448 to 923 s each on 4 vCPUs (AMD EPYC).", "r²SCAN+rVV10 relaxation of the stack in our DFT code, 16 runs (160 atoms): 98 to 421 s each on 16 vCPUs (AMD EPYC, Intel Xeon)."]}